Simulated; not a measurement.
{"formula": "K3Mg2CdCl9", "space_group": "P-3m1", "property": "electric field gradients and quadrupole couplings", "method": {"name": "r²SCAN+rVV10", "program": "dft", "known_error": "In our tests on 74 crystals, 83 quadrupole couplings of various elements lay typically 10% from the measured ones, and within 25% four times in five, though small ones can be far off."}, "notes": ["The gradients are for atoms at rest. Vzz is the tensor's principal value of largest size. A coupling is the size of eQVzz/h, for the isotope's tabulated quadrupole moment Q (Stone, IAEA, INDC(NDS)-0833, 2021). A site's number counts its element's sites in the structure's order.", "The remaining notes are on the crystal's structure and ground state.", "The gap of a halide in r²SCAN+rVV10 is typically 25 to 35% too narrow, by our tests."], "structure": {"cell": {"a": 7.083, "c": 8.687}, "sites": [["K", "1a", 0, 0, 0], ["K", "2d", "1/3", "2/3", 0.3343], ["Mg", "2d", "1/3", "2/3", 0.84], ["Cd", "1b", 0, 0, 0.5], ["Cl", "3e", 0.5, 0, 0], ["Cl", "6i", 0.1706, 0.8294, 0.673]], "relaxed_in": "r²SCAN+rVV10", "starting_structure": "a calculated one from the Alexandria database"}, "values": {"sites": {"K1": {"Vzz_1e21_V_per_m2": -0.007, "asymmetry": 0.0, "isotope": "39K", "quadrupole_coupling_size_MHz": 0.0095, "highest_NQR_line_MHz": 0.0048}, "K2": {"Vzz_1e21_V_per_m2": 0.015, "asymmetry": 0.0, "isotope": "39K", "quadrupole_coupling_size_MHz": 0.021, "highest_NQR_line_MHz": 0.011}, "Mg": {"Vzz_1e21_V_per_m2": 0.026, "asymmetry": 0.0, "isotope": "25Mg", "quadrupole_coupling_size_MHz": 0.125, "highest_NQR_line_MHz": 0.038}, "Cd": {"Vzz_1e21_V_per_m2": -0.41, "asymmetry": 0.0}, "Cl1": {"Vzz_1e21_V_per_m2": 7.72, "asymmetry": 0.0, "Vzz_axis": "towards a neighbouring Mg", "isotope": "35Cl", "quadrupole_coupling_size_MHz": 15.3, "highest_NQR_line_MHz": 7.63}, "Cl2": {"Vzz_1e21_V_per_m2": 9.41, "asymmetry": 0.0, "Vzz_axis": "along its bonds to Cd and Mg", "isotope": "35Cl", "quadrupole_coupling_size_MHz": 18.6, "highest_NQR_line_MHz": 9.29}}}, "ground_state": {"method": "r²SCAN+rVV10", "program": "dft", "energy_above_hull_meV_per_atom": 40, "magnetic_order": "none"}, "notes_on_the_results": {"notes": ["By Löwdin's projections, Cl1's p orbital along the axis of Vzz holds 1.87 electrons, and the two across it 1.96 each on average; Cl2's p orbital along the axis of Vzz holds 1.84 electrons, and the two across it 1.96 each on average. These counts move charge from anions to cations, so they compare only between sites with like neighbours, and to about 0.03 electron. In our tests an imbalance of under 0.2 electron followed the gradient poorly."]}, "run_times": {"this_property": ["r²SCAN+rVV10 single point with electric field gradients (15 atoms, 135 k-points): 29 s on 4 vCPUs (Intel Xeon).", "r²SCAN+rVV10 single point (15 atoms, 135 k-points): 41 s on 4 vCPUs (Intel Xeon).", "Together these used 4.7 vCPU-minutes."]}}